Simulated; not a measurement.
{"formula": "Mn3O5F", "space_group": "P2/m", "property": "relaxed structure and formation energy", "method": {"name": "r²SCAN+U (U = 1.7 eV on Mn)", "program": "dft", "known_error": "On oxides and halides with a U in our tests, it missed measured formation enthalpies by 0.03 eV per atom and volumes by 1% on average. Its competing phases and elements may have used any of our builds. Put on one zero, their energies agreed within 0.13 meV per atom in nine of ten, but about one magnetic run in fifty ended in another state."}, "notes": ["A learned potential took the relaxation's first steps, and DFT finished it. No distortion of lower symmetry was looked for, except any that an order of spins or orbitals brings, so the crystal may be unstable against one.", "The hull is built from a list of measured and predicted phases of these elements, in the same method. Most of those were relaxed by a learned potential and then loosely by DFT, which in a few left the potential's cell as it was.", "The energies of the metals with a U, and of O₂, F₂ and Cl₂, each have a shift that is fitted to measured formation enthalpies.", "In our tests on fluorides of Cr and Co, the method favoured the metal's higher valence by about 0.2 eV per metal atom, which bears on the energy above the hull.", "The states at the Fermi level are averaged over about 0.1 eV.", "A label such as Mn1 counts that element's sites, in the structure's order.", "The formation energy is relative to Mn's fitted energy, O₂'s fitted energy and F₂'s fitted energy.", "The relaxed crystal is itself among the listed phases, one from the Materials Project.", "r²SCAN+U can choose the wrong magnetic order, or give one to a crystal that really has none."], "caution": "Some of these results are doubtful; see the notes after them.", "structure": {"cell": {"a": 4.465, "b": 2.96, "c": 13.408, "beta": 92.03}, "sites": [["Mn", "1a", 0, 0, 0], ["Mn", "1h", 0.5, 0.5, 0.5], ["Mn", "2m", 0.02, 0, 0.6601], ["Mn", "2n", 0.479, 0.5, 0.8402], ["O", "2m", 0.2975, 0, 0.7703], ["O", "2m", 0.3127, 0, 0.1007], ["O", "2m", 0.3043, 0, 0.4345], ["O", "2n", 0.1866, 0.5, 0.9353], ["O", "2n", 0.2016, 0.5, 0.6012], ["F", "2n", 0.206, 0.5, 0.2661]], "relaxed_in": "r²SCAN+U (U = 1.7 eV on Mn)", "before_relaxation": {"source": "a calculated one from the Materials Project", "space_group": "P2/m", "cell": {"a": 4.547, "b": 3.007, "c": 13.647, "beta": 92.15}, "sites": [["Mn", "1a", 0, 0, 0], ["Mn", "1h", 0.5, 0.5, 0.5], ["Mn", "2m", 0.0205, 0, 0.6603], ["Mn", "2n", 0.4805, 0.5, 0.8401], ["O", "2m", 0.3043, 0, 0.7688], ["O", "2m", 0.3053, 0, 0.1028], ["O", "2m", 0.3059, 0, 0.434], ["O", "2n", 0.1904, 0.5, 0.9361], ["O", "2n", 0.1999, 0.5, 0.6003], ["F", "2n", 0.1984, 0.5, 0.2673]]}}, "values": {"formation_energy_eV_per_atom": -1.984, "energy_above_hull_meV_per_atom": 38, "band_gap_eV": 0.0, "states_at_fermi_level_per_eV_per_atom": 0.16, "unenhanced_sommerfeld_coefficient_mJ_per_K2_per_mol_of_atoms": 0.39, "density_g_per_cm3": 4.95, "volume_Å3_per_atom": 9.84, "magnetic_order": "ferromagnetic", "kind_of_order_is_decided_in_this_method": true, "net_moment_μB_per_formula_unit": 10.0, "dimensions_of_bonding": 3, "is_polar": false, "nearest_neighbours_Å": {"Mn–O": 1.86, "Mn–F": 2.04}, "neighbours": {"Mn1 and Mn2": "6 O at 1.91 to 1.93 Å [MnO₆ octahedron, angles 79 to 101°]", "Mn3": "4 O (2 at 1.88 and 2 at 1.89 Å) and 2 F at 2.06 Å [MnO₄F₂ octahedron, angles 82 to 104°]", "Mn4": "5 O (1 at 1.86, 2 at 1.91 and 2 at 1.92 Å) and 1 F at 2.04 Å [MnO₅F octahedron, angles 78 to 102°]", "O1, O2, O3, O4 and O5": "3 Mn at 1.86 to 1.93 Å", "F": "3 Mn (1 at 2.04 and 2 at 2.06 Å)"}, "shortest_distances_of_other_pairs_Å": {"Mn–Mn": 2.96}, "lowest_mixture_of_other_formulas": [{"formula": "MnO2", "space_group": "P4_2/mnm", "share_of_atoms": 0.833, "formation_energy_eV_per_atom": -1.836, "structure_is_from": "the Materials Project"}, {"formula": "MnF2", "space_group": "P4_2/mnm", "share_of_atoms": 0.167, "formation_energy_eV_per_atom": -2.953, "structure_is_from": "the Materials Project"}], "energy_above_that_mixture_meV_per_atom": 38}, "notes_on_the_results": {"notes": ["Through their 6 O, Mn1 and Mn2 each share edges with 2 Mn, and corners with 8 Mn (Mn–O–Mn 128 to 130°). Through its 4 O and 2 F, Mn3 shares edges with 2 Mn, and corners with 8 Mn (Mn–O/F–Mn 128 to 134°). Through its 5 O and 1 F, Mn4 shares edges with 2 Mn, and corners with 8 Mn (Mn–O/F–Mn 129 to 134°).", "Another structure of this formula, one from the Materials Project in space group P-1, lies 5 meV per atom below the crystal, which counts as a tie, and has nearly the same volume.", "Occupations of the d shells' natural orbitals, out of 1 for each spin, with U = 1.7 eV on Mn: Mn1, majority 0.99 × 2, 0.98, 0.61, 0.54 and minority 0.27, 0.26, 0.12, 0.11, 0.06; Mn2, majority 0.99, 0.98 × 2, 0.59, 0.56 and minority 0.28, 0.25, 0.11 × 2, 0.07; Mn3, majority 0.99 × 2, 0.98, 0.76, 0.56 and minority 0.24, 0.19, 0.11, 0.09, 0.06; Mn4, majority 0.99 × 2, 0.98, 0.58, 0.55 and minority 0.29, 0.23, 0.12 × 2, 0.07.", "The electrons with a U may settle in several states, and this is the lowest that a search found in this cell.", "Its electrons could fill whole bands, but these overlap the next by at least 1.23 eV.", "The crystal comes out as a metal with its U, which suits insulators: a U favours moments, and an order of charges or orbitals that would open a gap can be missed."]}, "run_times": {"relaxation_and_ground_state": ["The learned potential PET-OMat, first guess at the structure, which DFT may not use (18 atoms): 8 s on 4 vCPUs (Intel Xeon).", "r²SCAN+U single point, 12 runs (18 atoms, spin-polarised): from 12 s (30 k-points, light settings) to 39 s (48 k-points) on 4 vCPUs (AMD EPYC), summing to 4.4 min.", "r²SCAN+U single point, 39 runs (spin-polarised): from 10 s (18 atoms, 144 k-points, light settings) to 46 s (36 atoms, 264 k-points) on 16 vCPUs (AMD EPYC), summing to 14 min.", "r²SCAN+U search for the lowest filling of the orbitals, 2 runs (18 atoms, 18 k-points, spin-polarised, light settings): 18 to 26 s each on 4 vCPUs (AMD EPYC).", "r²SCAN+U relaxation, 5 runs (spin-polarised): from 29 s (18 atoms, 224 k-points, 6 steps) to 65 s (36 atoms, 108 k-points, 9 steps) on 16 vCPUs (AMD EPYC), summing to 3.7 min.", "r²SCAN+U single point with band energies, 2 runs (18 atoms, 486 k-points, spin-polarised): 27 s (bands at 10 k-points) and 59 s (bands at 326 k-points) on 16 vCPUs (AMD EPYC).", "Together these used 5.3 vCPU-hours."]}}